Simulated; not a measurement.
{"formula": "LaOs4Sb12", "space_group": "Im-3", "property": "relaxed structure and ground state", "method": {"name": "r²SCAN+D3", "program": "dft", "in_general": "The crystal is relaxed with density functional theory in a plane-wave PAW code, using r²SCAN+D3, with spin. That is r²SCAN, a meta-GGA functional, with the D3(BJ) correction for dispersion forces. DFT starts from a learned potential's guess (PET-MAD or PET-OMat) where that lies near the starting structure, and from the starting structure too where the guess goes far. A few collinear magnetic orders are tried wherever a moment survives, and the relaxation keeps the starting symmetry unless such an order lowers it. All this is at 0 K, for perfectly ordered crystals, without zero-point energy, spin–orbit coupling or a Hubbard U. D3 adds an attraction between pairs of atoms, whose strength goes by their elements and their numbers of neighbours. It is used with Becke–Johnson damping and without its three-body term. D4 has one, but its pair terms differ too, since they depend on charges and have other fitted numbers. In the binding between layers, chains or molecules, that difference outweighed the triples in about half of 38 crystals that we compared. For some elements the pairs' strength can change abruptly with the number of neighbours, which put steps of up to 75 meV per atom in the energies of their measured crystals as we scaled the cells. Such steps turned up with Cr, Mn, Fe, Co, Ni, Ge, Mo, Tc, Ru, Pd, In, Sn, W, Re, Tl and Pb, though seldom with some of them."}, "values": {"volume_Å3_per_atom": 23.8, "density_g_per_cm3": 9.69, "formation_energy_eV_per_atom": -0.278, "band_gap_eV": 0.0, "magnetic_order": "none"}, "structure": {"cell": {"a": 9.318}, "sites": [["La", "2a", 0, 0, 0], ["Os", "8c", 0.25, 0.25, 0.25], ["Sb", "24g", 0, 0.1569, 0.3409]], "relaxed_in": "r²SCAN+D3", "starting_structure": "a calculated one from the Materials Project", "before_relaxation": {"space_group": "Im-3", "cell": {"a": 9.366}, "sites": [["La", "2a", 0, 0, 0], ["Os", "8c", 0.25, 0.25, 0.25], ["Sb", "24g", 0, 0.1574, 0.3404]]}}, "notes_on_the_results": {"notes": ["Relaxed LaOs₄Sb₁₂: space group Im-3, 17 atoms in the primitive cell, 23.80 Å³ per atom, 9.69 g/cm³", "Neighbours: La has 12 Sb at 3.50 Å [distorted icosahedron]. Os has 6 Sb at 2.63 Å [octahedron, angles 84 to 96°]. Sb has 2 Os at 2.63 Å (125° apart), 2 Sb at 2.92 and 2.97 Å and 1 La at 3.50 Å.", "Formation energy: −0.278 eV per atom, from double hcp La (space group P6_3/mmc), hcp Os (space group P6_3/mmc) and rhombohedral Sb (space group R-3m).", "Magnetism: no moments survive from a start with parallel spins.", "Band gap (r²SCAN+D3): none, so it is a metal. Its Fermi level lies about 0.6 eV below a gap of about 0.7 eV, with 1 hole between them for every 17 atoms. The density of states at the Fermi level, averaged over about 0.1 eV, is 0.56 per eV per atom."]}, "run_times": {"this_calculation": ["r²SCAN+D3 single point, 4 runs (17 atoms): from 9 s (5×5×5 k-mesh, light settings) to 18 s (6×6×6 k-mesh) on 4 vCPUs (AMD EPYC), summing to 55 s.", "r²SCAN+D3 relaxation (17 atoms, 5×5×5 k-mesh, 5 steps): 9 s on 16 vCPUs (AMD EPYC).", "r²SCAN+D3 single point with band energies (17 atoms, 5×5×5 k-mesh, bands at 35 k-points): 9 s on 16 vCPUs (AMD EPYC).", "s-dftd3, D3 dispersion energies at several volumes (17 atoms): 1 s on 4 vCPUs (AMD EPYC).", "Together these used 8.5 vCPU-minutes."]}}